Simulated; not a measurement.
{"formula": "CrSI", "space_group": "Pmmn", "property": "relaxed structure and formation energy", "method": {"name": "r²SCAN+rVV10", "program": "dft", "known_error": "On layered crystals in our tests, it missed measured formation enthalpies by 0.08 eV per atom and volumes by 1.9% on average. Its competing phases and elements may have used any of our builds. Put on one zero, their energies agreed within 0.13 meV per atom in nine of ten, but about one magnetic run in fifty ended in another state."}, "notes": ["A learned potential took the relaxation's first steps, and DFT finished it. No distortion of lower symmetry was looked for, except any that an order of spins or orbitals brings, so the crystal may be unstable against one.", "The values with spin–orbit coupling rest on a further run, with no atom moved and the spins started along c. All the others leave it out.", "The hull is built from a list of measured and predicted phases of these elements, in the same method. Most of those were relaxed by a learned potential and then loosely by DFT, which in a few left the potential's cell as it was.", "In our tests the cohesive energies of 22 transition metals missed by 0.4 eV per atom on average, and a compound carries its elements' errors in proportion.", "Our list of phases has no other structure of this formula, so none was compared.", "Without a U, the gap in r²SCAN+rVV10 of a compound with moments on an open d shell can be several times too narrow.", "With spin–orbit coupling a gap in r²SCAN+rVV10 is usually too narrow, so it needn't be nearer the real one than the gap without.", "r²SCAN+rVV10 can choose the wrong magnetic order, or give one to a crystal that really has none."], "caution": "Some of these results are doubtful; see the notes after them.", "structure": {"origin_choice": 2, "cell": {"a": 3.689, "b": 4.715, "c": 8.833}, "sites": [["Cr", "2a", 0.25, 0.25, 0.1127], ["S", "2b", 0.25, 0.75, 0.0638], ["I", "2b", 0.25, 0.75, 0.6632]], "relaxed_in": "r²SCAN+rVV10", "before_relaxation": {"source": "a calculated one, made by putting other elements into a structure from the Materials Project or the Crystallography Open Database and relaxing it with the learned potential PET-OMat", "space_group": "Pmmn", "origin_choice": 2, "cell": {"a": 3.696, "b": 4.717, "c": 9.8}, "sites": [["Cr", "2a", 0.25, 0.25, 0.1033], ["S", "2b", 0.25, 0.75, 0.0549], ["I", "2b", 0.25, 0.75, 0.693]]}}, "values": {"formation_energy_eV_per_atom": -0.864, "energy_above_hull_meV_per_atom": 11, "cohesive_energy_eV_per_atom": 3.62, "band_gap_eV": 0.73, "gap_is_direct": false, "least_direct_gap_eV": 0.81, "density_g_per_cm3": 4.56, "volume_Å3_per_atom": 25.61, "magnetic_order": "ferromagnetic", "kind_of_order_is_decided_in_this_method": false, "net_moment_μB_per_formula_unit": 3.0, "formation_energy_with_spin_orbit_eV_per_atom": -0.857, "band_gap_with_spin_orbit_eV": 0.62, "dimensions_of_bonding": 2, "is_polar": false, "nearest_neighbours_Å": {"Cr–S": 2.4, "Cr–I": 2.71}, "neighbours": {"Cr": "4 S (2 at 2.40 and 2 at 2.42 Å) and 2 I at 2.71 Å [CrS₄I₂ octahedron, angles 83 to 100°]", "S": "4 Cr (2 at 2.40 and 2 at 2.42 Å)", "I": "2 Cr at 2.71 Å (86° apart)"}, "shortest_distances_of_other_pairs_Å": {"Cr–Cr": 3.6}, "lowest_mixture_of_other_formulas": [{"formula": "Cr2S3", "space_group": "R-3", "share_of_atoms": 0.556, "formation_energy_eV_per_atom": -1.059, "structure_is_from": "the Materials Project"}, {"formula": "CrI3", "space_group": "P3_112", "share_of_atoms": 0.444, "formation_energy_eV_per_atom": -0.644, "structure_is_from": "the Materials Project"}], "energy_above_that_mixture_meV_per_atom": 11}, "notes_on_the_results": {"notes": ["Through its 4 S and 2 I, Cr shares edges with 6 Cr, and corners with 2 Cr (Cr–S–Cr 159°).", "The strongest bonds, judged by their lengths, form layers, and the shortest contact between those is I–I at 4.16 Å.", "The formation energy is relative to antiferromagnetic bcc Cr, orthorhombic S₈ and solid I₂.", "The relaxed crystal is itself among the listed phases, one built by analogy with a form of CrSBr.", "The magnetic order is undecided, since the lowest states are too close to rank with confidence.", "The gap depends on the order: in r²SCAN+rVV10 and on the same k-points, another state, with opposed spins and no net moment, has a gap that is 0.17 eV wider.", "The band gap is indirect, from the zone-boundary point k = (0, 0, 0.5) to a point near k = (0.44, 0, 0). Both edges of the gap belong to the majority spin. The least direct gap within one spin lies at the zone-boundary point k = (0, 0, 0.5). Here k is in the reciprocal axes of the conventional cell."]}, "run_times": {"relaxation_and_ground_state": ["r²SCAN+rVV10 single point, 16 runs: from 5 s (6 atoms, 80 k-points, light settings) to 27 s (6 atoms, 320 k-points, spin-polarised) on 4 vCPUs, summing to 3.9 min.", "r²SCAN+rVV10 single point, 3 runs (12 atoms, 96 k-points, spin-polarised, light settings): 6 to 8 s each on 16 vCPUs, summing to 22 s.", "r²SCAN+rVV10 relaxation, 4 runs (6 atoms, spin-polarised): from 17 s (126 k-points, 7 steps) to 26 s (252 k-points, 3 steps) on 4 vCPUs (Intel Xeon), summing to 84 s.", "r²SCAN+rVV10 relaxation (12 atoms, 140 k-points, spin-polarised, 2 steps): 3 s on one H100 GPU.", "r²SCAN+rVV10 single point with band energies, 3 runs (6 atoms, spin-polarised): from 10 s (80 k-points, bands at 21 k-points) to 43 s (280 k-points, bands at 160 k-points) on 4 vCPUs, summing to 80 s.", "r²SCAN+rVV10+SOC single point with band energies (6 atoms, 80 k-points, bands at 21 k-points): 30 s on 4 vCPUs (Intel Xeon 6975P-C).", "r²SCAN+rVV10+SOC single point with band energies (6 atoms, 80 k-points, with a search for the band edges over many further k-points): 6 s on 16 vCPUs (AMD EPYC).", "Together these used 36 vCPU-minutes and 3 s of an H100."]}}